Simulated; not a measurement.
{"formula": "FrEuI3", "space_group": "Cmcm", "property": "band gap", "method": {"name": "HSE06, without phonons or spin–orbit coupling, but for the values that name the coupling", "program": "our DFT code", "known_error": "In our tests on three rock-salt chalcogenides of divalent europium, HSE06's gap was 1 to 1.5 eV narrower than the measured one, and we have no test on its other compounds."}, "notes": ["The least direct gap is taken within one spin.", "With divalent europium this gap depends on the code: VASP's is usually about 0.3 eV narrower than our DFT code's.", "That is with the moments along c, and is only an estimate, since a magnet's band edges may be other states in the two methods.", "Coordinates of k are in the reciprocal axes of the conventional cell.", "The remaining notes are on the crystal's structure and ground state.", "Nearly all the compounds of Fr from which the hull is built are copies of like elements' compounds, so a missing competing phase is likelier than usual.", "r²SCAN can make the volume of a compound of divalent Eu 5% too small.", "r²SCAN puts europium's filled 4f states too high, so the real gap may be much wider than r²SCAN's.", "r²SCAN+rVV10 can choose the wrong magnetic order, or give one to a crystal that really has none."], "caution": "The crystal's structure or ground state is in some doubt; see the notes after the results.", "values": {"band_gap_eV": 3.15, "gap_type": "indirect, but nearly direct", "valence_top_at": "Γ", "conduction_bottom_at": "zone-boundary point k = (0, 1, 0)", "least_direct_gap_eV": 3.17, "least_direct_gap_at": "zone-boundary point k = (0, 1, 0)", "band_gap_with_spin_orbit_eV": 2.85}, "structure": {"cell": {"a": 4.751, "b": 15.667, "c": 12.472}, "sites": [["Fr", "4c", 0, 0.2518, 0.25], ["Eu", "4a", 0, 0, 0], ["I", "4c", 0, 0.9515, 0.25], ["I", "8f", 0, 0.3624, 0.5413]], "relaxed_in": "r²SCAN+rVV10", "starting_structure": "a guess, made by putting other elements into another crystal's structure, with its cell estimated from like compounds, by learned potentials and a fit to DFT's volumes"}, "ground_state": {"method": "r²SCAN+rVV10", "program": "our DFT code", "energy_above_hull_meV_per_atom": 0, "band_gap_eV": 1.07, "band_gap_with_spin_orbit_eV": 0.77, "magnetic_order": "ferromagnetic", "kind_of_order_is_decided_in_this_method": false}, "notes_on_the_results": {"notes": ["Both edges belong to the majority spin.", "The gap with spin–orbit coupling is HSE06's, less the 0.30 eV that the coupling takes from the gap in r²SCAN+rVV10 on this structure.", "The remaining notes are on the crystal's structure and ground state.", "The magnetic order is undecided, since the lowest states are too close to rank with confidence.", "The gap depends on the order: in r²SCAN+rVV10 and on the same k-points, another state, with opposed spins and no net moment, has a gap that is 0.08 eV wider."]}, "run_times": {"this_property": ["Our DFT code, HSE06 single point with band energies (10 atoms, 12 k-points, bands at 4 k-points, spin-polarised): 42 s on 32 vCPUs (Intel Xeon)."]}}